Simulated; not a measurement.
{"formula": "La3GaSn2", "space_group": "Pnma", "property": "relaxed structure and formation energy", "method": {"name": "r²SCAN", "program": "dft", "known_error": "On alloys and other crystals with few anions or none in our tests, it missed measured formation enthalpies by 0.05 eV per atom and volumes by 1.5% on average. Its competing phases and elements may have used any of our builds. Put on one zero, their energies agreed within 0.13 meV per atom in nine of ten, but about one magnetic run in fifty ended in another state."}, "notes": ["A learned potential took the relaxation's first steps, and DFT finished it. No distortion of lower symmetry was looked for, except any that an order of spins or orbitals brings, so the crystal may be unstable against one.", "The values with spin–orbit coupling rest on a further run, with no atom moved and the spins started along c. All the others leave it out.", "The hull is built from a list of measured and predicted phases of these elements, in the same method. Most of those were relaxed by a learned potential and then loosely by DFT, which in a few left the potential's cell as it was.", "The states at the Fermi level are averaged over about 0.1 eV.", "A label such as La1 counts that element's sites, in the structure's order.", "The formation energy is relative to double hcp La, α-Ga and grey Sn.", "Our list of phases has no other structure of this formula, so none was compared.", "r²SCAN puts grey tin, the reference for Sn, about 0.1 eV per atom too far below white tin, the metal (against the real difference in Mehl et al., arXiv:2010.07168). So a metal's formation energy can be about 0.1 eV too high for each Sn atom, as our fit to measured intermetallics also finds, with a wide scatter. That changes its energy above the hull only where elemental Sn is a competing phase."], "caution": "Some of these results are doubtful; see the notes after them.", "structure": {"cell": {"a": 12.922, "b": 4.563, "c": 12.655}, "sites": [["La", "4c", 0.0538, 0.25, 0.1191], ["La", "4c", 0.2089, 0.25, 0.7976], ["La", "4c", 0.3808, 0.25, 0.0581], ["Ga", "4c", 0.1372, 0.25, 0.3594], ["Sn", "4c", 0.3052, 0.25, 0.5001], ["Sn", "4c", 0.4804, 0.25, 0.8134]], "relaxed_in": "r²SCAN", "before_relaxation": {"source": "a calculated one from the Alexandria database", "space_group": "Pnma", "cell": {"a": 12.942, "b": 4.583, "c": 12.553}, "sites": [["La", "4c", 0.0527, 0.25, 0.1196], ["La", "4c", 0.2166, 0.25, 0.7944], ["La", "4c", 0.3782, 0.25, 0.0573], ["Ga", "4c", 0.1324, 0.25, 0.3629], ["Sn", "4c", 0.3082, 0.25, 0.5011], ["Sn", "4c", 0.4869, 0.25, 0.8108]]}}, "values": {"formation_energy_eV_per_atom": -0.826, "energy_above_hull_meV_per_atom": 75, "cohesive_energy_eV_per_atom": 4.35, "band_gap_eV": 0.0, "states_at_fermi_level_per_eV_per_atom": 0.49, "unenhanced_sommerfeld_coefficient_mJ_per_K2_per_mol_of_atoms": 1.15, "density_g_per_cm3": 6.44, "volume_Å3_per_atom": 31.09, "magnetic_order": "antiferromagnetic", "kind_of_order_is_decided_in_this_method": true, "net_moment_μB_per_formula_unit": 0.0, "formation_energy_with_spin_orbit_eV_per_atom": -0.829, "band_gap_with_spin_orbit_eV": 0.0, "states_at_fermi_level_with_spin_orbit_per_eV_per_atom": 0.49, "dimensions_of_bonding": 3, "is_polar": false, "nearest_neighbours_Å": {"Ga–Sn": 2.8, "La–Ga": 3.13, "La–Sn": 3.27}, "neighbours": {"La1": "1 Ga at 3.23 Å, 5 Sn (2 at 3.28, 2 at 3.38 and 1 at 3.55 Å) and 2 La at 4.03 Å", "La2": "2 Ga at 3.13 Å, 5 Sn (4 at 3.27 to 3.51 and 1 at 3.97 Å) and 3 La at 3.97 Å", "La3": "5 Sn (2 at 3.33, 1 at 3.35 and 2 at 3.39 Å), 3 Ga (2 at 3.40 and 1 at 3.47 Å) and 3 La at 3.97 Å", "Ga": "3 Sn (2 at 2.80 and 1 at 2.81 Å) and 6 La at 3.13 to 3.47 Å", "Sn1": "1 Ga at 2.81 Å and 8 La at 3.28 to 3.97 Å", "Sn2": "2 Ga at 2.80 Å (109° apart) and 7 La at 3.27 to 3.51 Å"}, "lowest_mixture_of_other_formulas": [{"formula": "La5Sn4", "space_group": "Pnma", "share_of_atoms": 0.75, "formation_energy_eV_per_atom": -0.928, "structure_is_from": "the Materials Project"}, {"formula": "LaGa2", "space_group": "P6/mmm", "share_of_atoms": 0.25, "formation_energy_eV_per_atom": -0.819, "structure_is_from": "the Materials Project"}], "energy_above_that_mixture_meV_per_atom": 75}, "notes_on_the_results": {"notes": ["DFT often gives a metal weak moments that the real one lacks, so this one's may not be real."]}, "run_times": {"relaxation_and_ground_state": ["The learned potential PET-MAD, first guess at the structure, which DFT may not use (24 atoms): 15 s on 4 vCPUs (AMD EPYC).", "r²SCAN single point (24 atoms, 12 k-points, spin-polarised): 2.8 min on 4 vCPUs (Intel Xeon).", "r²SCAN single point, 16 runs: from 10 s (24 atoms, 84 k-points, light settings) to 4.5 min (24 atoms, 84 k-points, spin-polarised, light settings) on 16 vCPUs, summing to 32 min.", "r²SCAN relaxation (24 atoms, 48 k-points, spin-polarised, 8 steps): 2.5 min on 16 vCPUs (Intel Xeon).", "r²SCAN single point with band energies (24 atoms, 126 k-points, bands at 110 k-points, spin-polarised): 7.2 min on 16 vCPUs (Intel Xeon).", "r²SCAN single point with density of states (24 atoms, 32 k-points, 256-point k-mesh for the density of states, spin-polarised): 1.8 min on 16 vCPUs (Intel Xeon).", "r²SCAN+SOC single point with density of states (24 atoms, 32 k-points, 256-point k-mesh for the density of states): 9.5 min on 16 vCPUs (Intel Xeon).", "Together these used 14 vCPU-hours."]}}